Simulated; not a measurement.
{"formula": "CePO4", "space_group": "P6_222", "property": "band gap and magnetic moments under pressure", "method": {"name": "r²SCAN+U (U = 1 eV on Ce), from cells of slightly less and more volume with the shape and atoms relaxed, at 0 K", "program": "dft", "known_error": "In our tests of r²SCAN on nine mostly stiff crystals without moments, the gap's dE/d ln V was on average 1.0 eV from the measured one and its dE/dP 7 meV per GPa, though a soft crystal's error per GPa can be many times that, and those tests say nothing of a magnet's slopes."}, "notes": ["The remaining notes are on the crystal's structure and ground state.", "A real form can lie above another if it is made at high pressure or temperature. DFT can also misrank two forms, as r²SCAN puts rutile above anatase, and hcp Co above bcc.", "In our tests on UO₂, CeO₂ and CeF₃, the gap in r²SCAN+U was about 1 to 3 eV too narrow (against the measured gaps in Chen and Kaltsoyannis, J. Phys. Chem. C 126, 11426, 2022; Lukens et al., Chemical Science, 2023; and Itoh et al., Journal of Luminescence, 2009).", "r²SCAN+U can choose the wrong magnetic order, or give one to a crystal that really has none."], "caution": "Some of these results are doubtful; see the notes after them.", "values": {"gap_slope_with_pressure_meV_per_GPa": -3.6, "gap_slope_with_log_volume_eV": 0.36, "least_direct_gap_slope_with_log_volume_eV": 0.36, "log_moment_slope_with_log_volume": 0.01, "hydrostatic_bulk_modulus_GPa": 99.7}, "measured": ["Measured on CePO4 (P21/c): bulk modulus 121 GPa (polycrystal)."], "structure": {"cell": {"a": 7.167, "c": 6.445}, "sites": [["Ce", "3c", 0.5, 0, 0], ["P", "3d", 0.5, 0, 0.5], ["O", "12k", 0.1369, 0.4469, 0.3128]], "relaxed_in": "r²SCAN+U (U = 1 eV on Ce)", "starting_structure": "a calculated one from the Materials Project"}, "ground_state": {"method": "r²SCAN+U", "program": "dft", "energy_above_hull_meV_per_atom": 30, "band_gap_eV": 1.99, "magnetic_order": "ferrimagnetic", "kind_of_order_is_decided_in_this_method": false}, "notes_on_the_results": {"notes": ["With 2% less and more volume (steps of 0.02 in ln V), and the shape and atoms relaxed, in the same magnetic order, the pressure changes by +2.09 and −1.90 GPa, which is a bulk modulus of 99.7 GPa. Each 1% of volume changes a by 0.38% and c by 0.23%.", "The r²SCAN+U gap changes by −7 meV when squeezed and by +7 meV when stretched, so dE/d ln V is 0.36 eV and dE/dP is −3.6 meV per GPa.", "The least direct gap changes by −8 meV when squeezed and by +6 meV when stretched, so its dE/d ln V is 0.36 eV and its dE/dP is −3.6 meV per GPa.", "The integral of the spin density's size, which is 0.18 μB per atom, changes by −0.02% when squeezed and by +0.02% when stretched, so d ln m/d ln V is 0.01. The net moment doesn't change.", "A slope of under 1 eV in the volume is within the method's error, so even its sign is unsure.", "The remaining notes are on the crystal's structure and ground state.", "The crystal lies 30 meV per atom above another structure of this formula, a measured one (COD 9001648) in space group P2_1/c.", "The magnetic order is undecided, since the lowest states are too close to rank with confidence.", "The gap depends on the order: in r²SCAN+U and on the same k-points, another state, with opposed spins and no net moment, has a gap that is 0.08 eV wider."]}, "run_times": {"this_property": ["r²SCAN+U relaxation in a fixed cell, 6 runs (18 atoms, 162 k-points, spin-polarised): from 87 s (1 step) to 5.5 min (7 steps) on 16 vCPUs, summing to 20 min.", "r²SCAN+U single point with band energies, 3 runs (18 atoms, 162 k-points, spin-polarised): from 67 s to 79 s (both of those: bands at 41 k-points) on 16 vCPUs (AMD EPYC), summing to 3.6 min.", "Together these used 6.3 vCPU-hours."]}}